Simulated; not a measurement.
{"formula": "MgZn6Ga6", "space_group": "P6/mmm", "property": "plasma frequency and Fermi velocity", "method": {"name": "r²SCAN", "program": "The DFT code and BoltzTraP2 26.3.1", "known_error": "In our tests on 28 metals, its plasma frequencies missed the measured ones by 13% in the median and were mostly too high, most of all in the magnets Fe and FeSn, at 1.7 and 2.6 times the measured."}, "notes": ["BoltzTraP2 interpolated the bands from 3510 irreducible k-points. The sums over the Fermi surface are at 300 K, without spin–orbit coupling. The plasma frequency is Drude's, unscreened. All electrons are taken to have one mean free path λ, which isn't calculated. Correlations that make electrons heavier are left out."], "structure": {"cell": {"a": 5.157, "c": 9.354}, "sites": [["Mg", "1a", 0, 0, 0], ["Zn", "6i", 0.5, 0, 0.2464], ["Ga", "2c", "1/3", "2/3", 0], ["Ga", "2d", "1/3", "2/3", 0.5], ["Ga", "2e", 0, 0, 0.3589]], "relaxed_in": "r²SCAN", "starting_structure": "a calculated one from the Alexandria database"}, "values": {"plasma_frequency_eV": 7.01, "rms_fermi_velocity_1e5_m_per_s": 10.4, "resistivity_times_mean_free_path_1e-16_ohm_m2": 11.3, "lowest_plasma_frequency_eV": 6.85, "highest_plasma_frequency_eV": 7.32, "resistivity_times_mean_free_path_along_best_axis_1e-16_ohm_m2": 10.7, "resistivity_times_mean_free_path_along_worst_axis_1e-16_ohm_m2": 11.6}, "ground_state": {"method": "r²SCAN", "program": "dft", "energy_above_hull_meV_per_atom": 98, "magnetic_order": "none"}, "notes_on_the_results": {"notes": ["The plasma frequency is 6.85 eV in the ab plane and 7.32 along c, with a root mean square of 7.01. On their own k-mesh, these sums have 0.29 states per eV and atom at the Fermi level.", "The resistivity times λ is 11.6 × 10⁻¹⁶ Ω m² in the ab plane and 10.7 along c, with a harmonic mean of 11.3."]}, "run_times": {"this_property": ["r²SCAN single point with band energies (13 atoms, 320 k-points, bands at 36 k-points): 27 s on 4 vCPUs (Intel Xeon).", "r²SCAN single point with band energies, 11 runs (13 atoms, 320 k-points): from 9 s (bands at 222 k-points) to 70 s (bands at 1,755 k-points) on 16 vCPUs, summing to 6.3 min.", "BoltzTraP2, band interpolation and Boltzmann transport, 5 runs (13 atoms): from 20 s (10 bands, 520 irreducible k-points) to 30 s (9 bands, 1,320 irreducible k-points) on 4 vCPUs (Intel Xeon), summing to 2.0 min.", "BoltzTraP2, band interpolation and Boltzmann transport (13 atoms, 10 bands, 3,510 irreducible k-points): 76 s on 32 vCPUs (Intel Xeon).", "Together these used 2.5 vCPU-hours."]}}